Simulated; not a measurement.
{"formula": "FeInGaO4", "space_group": "Imma", "property": "relaxed structure and formation energy", "method": {"name": "r²SCAN+U (U = 2.5 eV on Fe)", "program": "dft", "known_error": "On oxides and halides with a U in our tests, it missed measured formation enthalpies by 0.03 eV per atom and volumes by 1% on average. Its competing phases and elements may have used any of our builds. Put on one zero, their energies agreed within 0.13 meV per atom in nine of ten, but about one magnetic run in fifty ended in another state."}, "notes": ["A learned potential took the relaxation's first steps, and DFT finished it. No distortion of lower symmetry was looked for, except any that an order of spins or orbitals brings, so the crystal may be unstable against one.", "The hull is built from a list of measured and predicted phases of these elements, in the same method. Most of those were relaxed by a learned potential and then loosely by DFT, which in a few left the potential's cell as it was.", "The energies of the metals with a U, and of O₂, F₂ and Cl₂, each have a shift that is fitted to measured formation enthalpies.", "A label such as O1 counts that element's sites, in the structure's order.", "Our list of phases has no other structure of this formula, so none was compared.", "Its gap is called direct or indirect in the zone of the magnetic cell, which is twice as large as the crystal's primitive cell and folds its bands.", "In our tests on oxides, the gap in r²SCAN with a U missed measured ones by 0.5 eV on average, and was about as often too wide as too narrow.", "r²SCAN+U can choose the wrong magnetic order, or give one to a crystal that really has none."], "caution": "Some of these results are doubtful; see the notes after them.", "values": {"formation_energy_eV_per_atom": -1.869, "energy_above_hull_meV_per_atom": 25, "band_gap_eV": 0.76, "gap_is_direct": true, "least_direct_gap_eV": 0.76, "density_g_per_cm3": 6.25, "volume_Å3_per_atom": 11.56, "magnetic_order": "antiferromagnetic", "kind_of_order_is_decided_in_this_method": true, "net_moment_μB_per_formula_unit": 0.0, "dimensions_of_bonding": 3, "is_polar": false, "nearest_neighbours_Å": {"Ga–O": 1.88, "Fe–O": 2.15, "In–O": 2.16}, "neighbours": {"Fe": "6 O (2 at 2.15 and 4 at 2.16 Å) [FeO₆ octahedron]", "In": "6 O (4 at 2.16 and 2 at 2.17 Å) [InO₆ octahedron]", "Ga": "4 O at 1.88 Å [GaO₄ tetrahedron, angles 105 to 114°]", "O1": "1 Ga at 1.88 Å, 2 Fe at 2.16 Å and 1 In at 2.17 Å", "O2": "1 Ga at 1.88 Å, 1 Fe at 2.15 Å and 2 In at 2.16 Å"}, "shortest_distances_of_other_pairs_Å": {"Fe–Fe": 3.0, "Fe–In": 3.06, "In–In": 3.12, "In–Ga": 3.55, "Fe–Ga": 3.61, "Ga–Ga": 3.64}, "lowest_mixture_of_other_formulas": [{"formula": "FeGa2O4", "space_group": "I4_1/amd", "share_of_atoms": 0.5, "formation_energy_eV_per_atom": -1.991, "structure_is_by_analogy": true}, {"formula": "In2O3", "space_group": "Ia-3", "share_of_atoms": 0.357, "formation_energy_eV_per_atom": -1.94, "structure_is_from": "the Materials Project"}, {"formula": "Fe3O4", "space_group": "Imma", "share_of_atoms": 0.125, "formation_energy_eV_per_atom": -1.65, "structure_is_from": "the Materials Project"}, {"formula": "Fe", "share_of_atoms": 0.018}], "energy_above_that_mixture_meV_per_atom": 25}, "structure": {"cell": {"a": 5.993, "b": 6.245, "c": 8.646}, "sites": [["Fe", "4c", 0.25, 0.25, 0.25], ["In", "4a", 0, 0, 0], ["Ga", "4e", 0, 0.25, 0.6308], ["O", "8h", 0, 0.0017, 0.2508], ["O", "8i", 0.2499, 0.25, 0.4988]], "relaxed_in": "r²SCAN+U (U = 2.5 eV on Fe)", "before_relaxation": {"source": "a calculated one from the Alexandria database", "space_group": "Imma", "cell": {"a": 6.089, "b": 6.316, "c": 8.732}, "sites": [["Fe", "4c", 0.25, 0.25, 0.25], ["In", "4a", 0, 0, 0], ["Ga", "4e", 0, 0.25, 0.631], ["O", "8h", 0, 0.0028, 0.2511], ["O", "8i", 0.2498, 0.25, 0.4981]]}}, "notes_on_the_results": {"notes": ["Through its 6 O, Fe shares edges with 2 Fe and 4 In, and corners with 6 Ga. Through its 6 O, In shares edges with 4 Fe and 2 In, and corners with 6 Ga. Through its 4 O, Ga shares corners with 6 Fe and 6 In.", "The formation energy is relative to Fe's fitted energy, tetragonal In, α-Ga and O₂'s fitted energy.", "The lowest calculated mixture of competing phases rests on the fitted energy of Fe, with which that metal's compounds are usually off by 0.1 eV for each of its atoms, and seldom by over 0.3. Alloys and other metal-rich compounds of Fe are left out in r²SCAN+U, and one of them might lower the mixture.", "Occupations of the d shells' natural orbitals, out of 1 for each spin, with U = 2.5 eV on Fe: Fe, majority 1.00 × 2, 0.99 × 3 and minority 0.97, 0.11 × 2, 0.03 × 2.", "The electrons with a U may settle in several states, and this is the lowest that a search found in this cell."]}, "run_times": {"relaxation_and_ground_state": ["The learned potential PET-OMat, first guess at the structure, which DFT may not use (14 atoms): 10 s on 4 vCPUs (AMD EPYC).", "r²SCAN+U single point, 10 runs: from 11 s (14 atoms, 5×5×5 k-mesh, light settings) to 35 s (14 atoms, 6×6×6 k-mesh, spin-polarised) on 4 vCPUs (AMD EPYC), summing to 3.6 min.", "r²SCAN+U single point, 7 runs (28 atoms, spin-polarised): from 9 s (64 k-points, light settings) to 17 s (108 k-points) on 16 vCPUs (AMD EPYC), summing to 93 s.", "r²SCAN+U search for the lowest filling of the orbitals, 2 runs (spin-polarised, light settings): 25 s (28 atoms, 8 k-points) and 1.8 min (14 atoms, 16 k-points) on 4 vCPUs (AMD EPYC).", "r²SCAN+U relaxation, 2 runs (spin-polarised, 5 steps): 17 s (14 atoms, 5×5×5 k-mesh) and 35 s (28 atoms, 108 k-points) on 16 vCPUs (AMD EPYC).", "r²SCAN+U single point with band energies, 2 runs (28 atoms, 108 k-points, spin-polarised): 18 s (bands at 4 k-points) and 42 s (bands at 102 k-points) on 16 vCPUs (AMD EPYC).", "Together these used 78 vCPU-minutes."]}}